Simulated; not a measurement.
{"series": "Splitting the dimer of MF3, in the gas", "what_changes": "the central atom, M", "about": "These values are gathered from the members' own records, and the series may have further members that aren't given here. A pair of members is compared in the methods that have both. The methods disagree on it if two put it in opposite orders, each by more than any stated margin, and it's otherwise too close to tell if one is within that margin. Signs are counted likewise. A percentage is null where the mean size is within the margin. Agreement between methods doesn't show that they're right.", "quantities": [{"quantity": "the reaction's enthalpy at 298 K, in kJ/mol", "methods_and_checks": ["Single points, in Gaussian bases, on PBE0-D3(BJ) structures, with shared vibrational and spin–orbit terms. CCSD(T) is in a triple-zeta basis, with MP2's correction to quadruple zeta. A member may never have been made. The check that follows covers only the members that are marked as within it. On 20 measured enthalpies of splitting dimers (halides of Li, Na, K, Al, Ga, In, Sn and Fe, and Al2Me6), ωB97M-V is off by a mean of 5 kJ/mol (3.1%), and passes the marks that were set beforehand."], "members": [{"member": "ScF3", "note": "The dimer is bridged by 2 F.", "ωB97M-V": 238.4, "PBE0-D3(BJ)": 231.6, "r²SCAN-D4": 237.9, "ωB97M(2)": 247.0, "CCSD(T)": 263.1}, {"member": "YF3", "note": "The dimer is bridged by 2 F.", "ωB97M-V": 252.9, "PBE0-D3(BJ)": 244.6, "r²SCAN-D4": 251.2, "ωB97M(2)": 256.0, "CCSD(T)": 265.0}, {"member": "LaF3", "note": "The dimer is bridged by 2 F.", "ωB97M-V": 216.6, "PBE0-D3(BJ)": 203.6, "r²SCAN-D4": 202.6, "ωB97M(2)": 222.3, "CCSD(T)": 228.3}, {"member": "LuF3", "note": "The dimer is bridged by 2 F.", "ωB97M-V": 270.7, "PBE0-D3(BJ)": 262.7, "r²SCAN-D4": 276.3, "ωB97M(2)": 274.4, "CCSD(T)": 277.1}, {"member": "BF3", "note": "The lowest dimer found is a loose pair, with no bonded bridge.", "ωB97M-V": 4.9, "PBE0-D3(BJ)": 2.9, "r²SCAN-D4": 6.5, "ωB97M(2)": 4.4, "CCSD(T)": 4.6}, {"member": "AlF3", "note": "It's within the check. The dimer is bridged by 2 F.", "ωB97M-V": 202.2, "PBE0-D3(BJ)": 199.1, "r²SCAN-D4": 210.2, "ωB97M(2)": 199.1, "CCSD(T)": 207.6}, {"member": "GaF3", "note": "It's within the check. The dimer is bridged by 2 F.", "ωB97M-V": 168.2, "PBE0-D3(BJ)": 160.0, "r²SCAN-D4": 175.0, "ωB97M(2)": 167.3, "CCSD(T)": 173.2}, {"member": "InF3", "note": "It's within the check. The dimer is bridged by 2 F.", "ωB97M-V": 198.9, "PBE0-D3(BJ)": 187.6, "r²SCAN-D4": 201.8, "ωB97M(2)": 199.4, "CCSD(T)": 203.1}, {"member": "SbF3", "note": "The lowest dimer found is a loose pair, with no bonded bridge.", "ωB97M-V": 46.3, "PBE0-D3(BJ)": 40.4, "r²SCAN-D4": 44.4, "ωB97M(2)": 42.7, "CCSD(T)": 43.3}, {"member": "BiF3", "note": "The dimer is bridged by 1 F.", "ωB97M-V": 80.8, "PBE0-D3(BJ)": 70.6, "r²SCAN-D4": 77.4, "ωB97M(2)": 76.7, "CCSD(T)": 77.6}], "agreement": {"margin": 4.0, "all methods": {"on_each_member's_sign": {"agree": 9, "disagree": 0, "too_close_to_tell": 1}, "on_each_pair's_order": {"agree": 41, "disagree": 1, "too_close_to_tell": 3}}, "PBE0-D3(BJ) against ωB97M-V": {"on_each_member's_sign": {"agree": 9, "disagree": 0, "too_close_to_tell": 1}, "on_each_pair's_order": {"agree": 44, "disagree": 0, "too_close_to_tell": 1}, "mean_difference": -7.68, "mean_absolute_difference_as_percent_of_the_mean_size": 4.6, "mean_absolute_difference_in_changes_between_members_as_percent_of_their_mean_size": 3.8}, "r²SCAN-D4 against ωB97M-V": {"on_each_member's_sign": {"agree": 10, "disagree": 0}, "on_each_pair's_order": {"agree": 42, "disagree": 1, "too_close_to_tell": 2}, "mean_difference": 0.34, "mean_absolute_difference_as_percent_of_the_mean_size": 2.8, "mean_absolute_difference_in_changes_between_members_as_percent_of_their_mean_size": 6.8}, "ωB97M(2) against ωB97M-V": {"on_each_member's_sign": {"agree": 10, "disagree": 0}, "on_each_pair's_order": {"agree": 44, "disagree": 0, "too_close_to_tell": 1}, "mean_difference": 0.94, "mean_absolute_difference_as_percent_of_the_mean_size": 2.0, "mean_absolute_difference_in_changes_between_members_as_percent_of_their_mean_size": 4.7}, "CCSD(T) against ωB97M-V": {"on_each_member's_sign": {"agree": 10, "disagree": 0}, "on_each_pair's_order": {"agree": 43, "disagree": 0, "too_close_to_tell": 2}, "mean_difference": 6.3, "mean_absolute_difference_as_percent_of_the_mean_size": 4.5, "mean_absolute_difference_in_changes_between_members_as_percent_of_their_mean_size": 8.9}}}]}